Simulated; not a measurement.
{"formula": "Hf2TiNiRh2Al3", "space_group": "Amm2", "property": "Bader charges", "method": {"name": "r²SCAN, with Bader's analysis of the density", "program": "our DFT code", "known_error": "In our tests on over 100 crystals, our DFT code's and VASP's mean charges of an element differed by 0.01 e in the median, and by about 0.3 e at most, in perchlorates, where our DFT code's match a calculation with all the electrons."}, "notes": ["Sites are numbered by element in the order of the structure's list, and are given only where an element's atoms differ by 0.05 e or more.", "A Bader charge is not an oxidation state: in a salt it's usually smaller, and in an alloy it also counts how the atoms share the space.", "Our own script averages the atoms' charges, and gives any maximum of the density on a bond between two like atoms of a non-metal or metalloid to those atoms.", "Electrons between the atoms, as in an electride, count as an atom's unless the density has a maximum there.", "The values leave out spin–orbit coupling."], "values": {"mean_charges_e": {"Hf": 1.55, "Ti": 1.42, "Ni": -3.04, "Rh": -2.54, "Al": 1.2}, "charges_of_unlike_sites_e": {"Al1": 1.28, "Al2": 1.16}, "mean_basin_volumes_Å3": {"Hf": 13.7, "Ti": 10.5, "Ni": 24.2, "Rh": 25.2, "Al": 9.8}}, "structure": {"cell": {"a": 3.197, "b": 12.367, "c": 7.189}, "sites": [["Hf", "4d", 0, 0.1992, 0], ["Ti", "2a", 0, 0, 0.4065], ["Ni", "2a", 0, 0, 0.8054], ["Rh", "4e", 0.5, 0.1628, 0.3048], ["Al", "2b", 0.5, 0, 0.0631], ["Al", "4e", 0.5, 0.1237, 0.6706]], "relaxed_in": "r²SCAN", "starting_structure": "a calculated one from the Open Quantum Materials Database"}, "ground_state": {"method": "r²SCAN", "program": "our DFT code", "energy_above_hull_meV_per_atom": 31, "magnetic_order": "none"}, "run_times": {"this_property": ["Our DFT code, r²SCAN single point with Bader charges (9 atoms, 600 k-points): 61 s on 4 vCPUs (AMD EPYC)."]}}